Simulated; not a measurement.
{"formula": "Ho2FeGa8", "space_group": "P4/mmm", "property": "orbital make-up of the electronic states", "method": {"name": "r²SCAN, with Löwdin's projections of the states", "program": "our DFT code", "known_error": "In our tests on 61 crystals, our DFT code and VASP agreed within 0.05 eV on a centre and 1 point on a share nine times in ten, but another choice of orbitals often changes a share by 10 to 60% of itself, and typically moves a centre by 0.1 eV, or by 0.3 for an early metal's d and 0.7 for a metal's p."}, "notes": ["Our DFT code projects the states on free atoms' orbitals, made orthogonal by Löwdin's method, and our own script averages over energy, so counts and shares are approximate.", "A shell's centre is the mean energy of the middle 80% of its filled states, over all its element's atoms, and its marks are the means around their 10% and 90% points. Its count includes its share of the bonds, so a formally empty shell has one too.", "Energies are from the Fermi level, and states are counted down to −12 eV, or −17 for Ho 5d, Ga 4s and Ga 4p. A shell may have gaps between its marks, so its centre is a mean and needn't be a level. Weight in a distant band can pull a mark far out, and the centre too.", "Densities of states are of both spins, and are converged to about 5%, except beside narrow peaks and in dips. Those at the Fermi level are averaged over about 0.1 eV, so beside a steep edge they take in its tail.", "The rest of the states lies in shells that aren't named, such as most elements' outer s, or in no orbital, as between the atoms. Most metals' empty p shells aren't projected on, so their neighbours' counts and shares take in part of that weight.", "The d shell of Ho is wide enough to take in part of the neighbours' states, so its weight in the filled states and at the Fermi level can be too high.", "The remaining notes are on the crystal's structure and ground state.", "Ho is calculated as trivalent, with its 4f electrons held in the core, so their moment and levels are left out. Its PAW file is pslibrary's, regenerated with an added f projector that was set by agreement with VASP.", "r²SCAN puts the magnetic metals Cr, Fe and Co too low in energy beside many of their compounds, so one that has been made can seem unstable, most of all where that element is among its competing phases.", "r²SCAN can give a metal moments that are too large, or that the real one lacks, and can choose the wrong order."], "values": {"filled_shells": {"Ho 5d": {"electrons_per_atom": 2.6, "centre_eV": -2.92, "lower_mark_eV": -7.0, "upper_mark_eV": -0.6}, "Fe 3d": {"electrons_per_atom": 6.9, "centre_eV": -2.32, "lower_mark_eV": -4.1, "upper_mark_eV": -0.7}, "Ga 4s": {"electrons_per_atom": 1.1, "centre_eV": -6.43, "lower_mark_eV": -9.6, "upper_mark_eV": -2.6}, "Ga 4p": {"electrons_per_atom": 2.0, "centre_eV": -3.55, "lower_mark_eV": -8.3, "upper_mark_eV": -0.9}}, "states_at_the_fermi_level_per_eV_per_atom": 0.32, "mean_states_per_eV_per_atom_in_ranges_from_the_fermi_level": {"−1.5 to 0 eV": 0.44, "−0.3 to 0 eV": 0.3, "0 to 0.3 eV": 0.35, "0 to 1.5 eV": 0.4}, "shares_at_the_fermi_level_percent": {"Ga 4p": 39, "Fe 3d": 25, "Ho 5d": 19, "Ga 4s": 14, "the rest": 3}, "states_at_the_fermi_level_per_eV_per_atom_of_its_element": {"Ho 5d": 0.33, "Fe 3d": 0.88, "Ga 4s": 0.06, "Ga 4p": 0.17}}, "structure": {"cell": {"a": 4.199, "c": 11.056}, "sites": [["Ho", "2g", 0, 0, 0.3079], ["Fe", "1a", 0, 0, 0], ["Ga", "2e", 0, 0.5, 0.5], ["Ga", "2h", 0.5, 0.5, 0.3063], ["Ga", "4i", 0, 0.5, 0.1179]], "relaxed_in": "r²SCAN", "starting_structure": "a calculated one from the Materials Project"}, "ground_state": {"method": "r²SCAN", "program": "our DFT code", "energy_above_hull_meV_per_atom": 13, "magnetic_order_without_4f_moments": "antiferromagnetic"}, "notes_on_the_results": {"notes": ["Within 1.5 eV of the Fermi level the density of states, per eV and atom and averaged over about 0.1 eV, is highest (0.76) at −1.45 eV. Within 1.5 eV of the Fermi level it is lowest (0.30) at −0.15 eV."]}, "run_times": {"this_property": ["Our DFT code, r²SCAN single point with density of states (22 atoms, 6×6×6 k-mesh, 12×12×12 k-mesh for the density of states, spin-polarised): 2.9 min on 16 vCPUs (AMD EPYC)."]}}